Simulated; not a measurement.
{"formula": "Cr3Ga", "space_group": "Pm-3n", "property": "relaxed structure and ground state", "method": {"name": "LDA", "program": "dft", "in_general": "The crystal is relaxed with density functional theory in a plane-wave PAW code, using LDA, the local density approximation, with spin. DFT starts from a learned potential's guess (PET-MAD or PET-OMat) where that lies near the starting structure, and from the starting structure too where the guess goes far. A few collinear magnetic orders are tried wherever a moment survives, and the relaxation keeps the starting symmetry unless such an order lowers it. All this is at 0 K, for perfectly ordered crystals, without zero-point energy, spin–orbit coupling, a Hubbard U or long-range dispersion forces.", "caveats": ["Its PAW files were made for PBE, and in tests two programs' LDA formation energies typically differed by 0.01 eV per atom, and by 0.02 in oxides."]}, "structure": {"cell": {"a": 4.491}, "sites": [["Cr", "6c", 0.25, 0, 0.5], ["Ga", "2a", 0, 0, 0]], "relaxed_in": "LDA", "starting_structure": "a measured one from the Crystallography Open Database", "before_relaxation": {"space_group": "Pm-3n", "cell": {"a": 4.652}, "sites": [["Cr", "6c", 0.25, 0, 0.5], ["Ga", "2a", 0, 0, 0]]}}, "values": {"volume_Å3_per_atom": 11.32, "density_g_per_cm3": 8.27, "formation_energy_eV_per_atom": -0.094, "band_gap_eV": 0.0, "magnetic_order": "none"}, "measured": ["Measured at an unlisted temperature: a = 4.652 Å (Girgis, Journal of the Less-Common Metals 65, 1, 1979; COD 1524415). The relaxed volume is 10.0% smaller."], "notes_on_the_results": {"notes": ["Relaxed Cr₃Ga: space group Pm-3n, 8 atoms in the primitive cell, 11.32 Å³ per atom, 8.27 g/cm³", "Neighbours: Cr has 10 Cr (2 at 2.25 and 8 at 2.75 Å) and 4 Ga at 2.51 Å. Ga has 12 Cr at 2.51 Å [icosahedron]. The shortest Ga–Ga distance is 3.89 Å.", "Formation energy: −0.094 eV per atom, from bcc Cr (space group Im-3m) and α-Ga (space group Cmce).", "Magnetism: no moments. No lower state came from starting with parallel or opposed spins.", "Band gap (LDA): none, so it is a metal. The density of states at the Fermi level, averaged over about 0.1 eV, is 0.64 per eV per atom."]}, "run_times": {"this_calculation": ["LDA single point, 18 runs: from 4 s (8 atoms, 500 k-points, spin-polarised, light settings) to 40 s (16 atoms, 250 k-points, spin-polarised, light settings) on 4 vCPUs, summing to 4.8 min.", "LDA single point (16 atoms, 6×6×6 k-mesh, spin-polarised, light settings): 10 s on 16 vCPUs (AMD EPYC).", "LDA relaxation (8 atoms, 500 k-points, 4 steps): 12 s on 4 vCPUs (Intel Xeon).", "LDA single point with band energies (8 atoms, 500 k-points, bands at 118 k-points): 11 s on 4 vCPUs (Intel Xeon).", "Together these used 23 vCPU-minutes."]}}